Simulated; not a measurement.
{"formula": "Mg8ZnGa2", "space_group": "C2/m", "property": "surface energy and work function", "of": {"face": "(0 0 1)", "termination": "Mg, with Ga at 0.78 Å beneath it as cut"}, "method": {"name": "r²SCAN on a slab", "program": "dft", "known_error": "In our r²SCAN tests, work functions were 0.2 eV too low on average and up to 0.7 (37 faces of 16 crystals), and five elements' mean surface energies within 21% of measurement; compounds' are untested."}, "notes": ["The surface stress is rough: in our test on one face of a metal, it went from 0.8 to 1.9 N/m with the mesh and the thickness.", "The cut breaks 16.7 Mg–Ga (2.77 to 2.79 Å) and 16.7 Mg–Mg (3.03 to 3.57 Å) bonds per nm², for the two new faces together.", "The slab is bare and stoichiometric. A learned potential (PET-OMat) chose its cut and starting positions, from which r²SCAN relaxed it. A reconstruction may have been missed, and no other thickness was tried."], "caution": "Some of these results are doubtful; see the notes after them.", "structure": {"cell": {"a": 15.764, "b": 4.564, "c": 6.719, "beta": 113.09}, "sites": [["Mg", "4i", 0.0958, 0, 0.4467], ["Mg", "4i", 0.1659, 0, 0.9365], ["Mg", "4i", 0.3101, 0, 0.7235], ["Mg", "4i", 0.4761, 0, 0.2172], ["Zn", "2a", 0, 0, 0], ["Ga", "4i", 0.3207, 0, 0.321]], "relaxed_in": "r²SCAN", "starting_structure": "a calculated one from the Alexandria database", "slab": {"atoms": 22, "thickness_A": 12.4, "surface_cell": {"a": 4.56, "b": 8.21, "gamma": 73.9}}}, "values": {"surface_energy_J_per_m2": 0.82, "work_function_eV": 3.64, "tensile_surface_stress_averaged_over_directions_N_per_m": 1.0, "outer_atoms_move_out_from_slab_middle_A": {"Mg": -0.56}}, "ground_state": {"method": "r²SCAN", "program": "dft", "energy_above_hull_meV_per_atom": 33, "magnetic_order": "none"}, "notes_on_the_results": {"notes": ["Relaxing forms new Mg–Ga bonds of 2.96 Å in place of severed ones.", "It moves Mg atoms by up to 1.4 Å, so the values are of a face that has rearranged, and may no longer end as it was cut."]}, "run_times": {"this_property": ["The learned potential PET-OMat, first guess at the structure, which DFT may not use (11 atoms): 10 s on 4 vCPUs (AMD EPYC).", "The learned potential PET-OMat, screening and relaxations of candidate slabs, 4 runs (at most 112 atoms): from 60 s (1 face) to 8.3 min (15 faces) on 16 vCPUs (Intel Xeon), summing to 14 min.", "r²SCAN relaxation in a fixed cell, 3 runs (cell with vacuum): from 35 s (22 atoms, 48 k-points, 5 steps) to 50 s (55 atoms, 18 k-points, 4 steps) on 16 vCPUs (Intel Xeon), summing to 2.1 min.", "r²SCAN single point, 6 runs: from 30 s (22 atoms, 84 k-points, cell with vacuum) to 73 s (55 atoms, 36 k-points, cell with vacuum) on 16 vCPUs (Intel Xeon), summing to 4.2 min.", "Together these used 5.5 vCPU-hours.", "These runs were for 3 cuts of its faces together."]}}